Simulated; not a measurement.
{"compound": "Cr(C10H16Si)(CO)3", "formula": "C13H16CrO3Si", "g_per_mol": 300.3, "ligands_with_charges_guessed_from_their_bond_lengths": {"C10H16Si": "Cc1ccc([Si](C)(C)C)cc1, bound by 6 C", "CO": "[C-]#[O+], bound by 1 C"}, "crystal": "The start is a measured structure (at 149 K, Haghiri et al., 2007, doi:10.1107/S1600536807012159; COD 2212960). As it's used here, it's in P2_1/c and is made of molecules, with 4 C13H16CrO3Si in a primitive cell.", "method": "Plane-wave PAW DFT in VASP 6.6.1, at 520 eV, without spin–orbit coupling. rev-vdW-DF2 relaxed the crystal, with its cell and in its starting symmetry unless a mode at Γ proved clearly unstable, and the free molecule. r²SCAN-D4, r²SCAN+rVV10 and, in all but the dearest crystals, PBE0-D4 are single points on those structures. The compound is taken to stay this crystal and to evaporate whole: melting, other crystal forms, the loss of a ligand and decomposition weren't calculated, so a value doesn't show that it can be sublimed. Each molecule is in a cube that keeps it over 9 Å from its images, with a dipole correction. The crystal's k-mesh is 3×2×1 for its energies, in a primitive cell of 6.9×11.7×17.5 Å, and repeats over at least 10.5 Å for its relaxation. PBE0's exact exchange is cut off at 7 Å in both phases. No larger or smaller molecule was tried in the vapour. Its vibrations weren't calculated, so it has no vapour pressure, and the crystal's stability is untested.", "known_errors": ["In a check against measurements, rev-vdW-DF2 met our marks for enthalpies and temperatures, but missed our mark for changes between like compounds. They're mostly halides, carbonyls, cyclopentadienyls and β-diketonates, with no amide or alkoxide. Some vibrations, single points and gases' shapes were redone after its first scores.", "On 69 measured crystals the enthalpy's mean error was 13% in rev-vdW-DF2, 13% in r²SCAN-D4, 19% in r²SCAN+rVV10 and 11% in PBE0-D4, with biases of +8%, +3%, +17% and +3%. Part of that is the measurements', as two of one compound differ by 13% on average, in the 39 that have several. In rev-vdW-DF2 the change between 92 like pairs was off by 14 kJ/mol (81% of its mean size), with the right sign in 40 of the 53 changes of 10 kJ/mol or more.", "On 29, the kelvins at which a measured pressure is reached were off by 8%, 12%, 8% and 12%, in that order of methods, and the pressures by a mean 1.0, 1.6, 1.0 and 1.7 powers of ten. For the 16 metal-organics, hypothetical packings included, log10 of the calculated pressure over the measured one averaged +1.2, +1.9, +0.1 and +2.4, and 9 M(acac)3's entropies of sublimation were 12 to 20% too high, which r²SCAN+rVV10's high enthalpies offset.", "Hypothetical packings were off by 24% in 25 enthalpies and 15% in 6 temperatures, in rev-vdW-DF2. The worst temperature, ZrBr4's, was off by -44%.", "A second DFT program, our DFT code, repeated 44 early crystals' static energies on the same structures. It differed by a mean 1.5% in r²SCAN+rVV10, but was always lower in rev-vdW-DF2: by 4 to 7% for compounds with carbon, and by up to 18% for halides.", "In small crystals, 680 eV (six tested) or finer grids (five) moved the static energies by 0.6% at most. Another 3 Å on the least vacuum and the mesh's least repeat (eleven) moved them by up to 0.3%, or 2% in SbI3. A larger cell for the vibrations moved six crystals' entropies by up to 1.6%, and their lowest optical modes by up to 7%, but in 39 whose first cell had forces of over 0.04 eV/Å it moved the entropy by up to 6%, and in 17 of those a low mode by 10 to 58%. ", "For a random 30 early molecules of over 35 atoms, a longer search of the gas's shapes, from another seed, gained at most 0.6 kJ/mol (0.3% of the static energy). "], "spin": {"net_unpaired_electrons": "0", "about": "No other spin of the crystal's own molecule was calculated."}, "sublimation": [{"change": "Cr(C10H16Si)(CO)3, crystal → Cr(C10H16Si)(CO)3, gas", "static_energy_kJ_per_mol": {"rev-vdW-DF2": 120.3, "r²SCAN-D4": 112.7, "r²SCAN+rVV10": 125.3, "PBE0-D4": 110.6, "range": "14.7 kJ/mol, 13% of their mean size"}, "enthalpy_at_298_K_kJ_per_mol_guessed_as_2RT_less": {"rev-vdW-DF2": 115.3, "r²SCAN-D4": 107.8, "r²SCAN+rVV10": 120.4, "PBE0-D4": 105.6, "range": "14.8 kJ/mol, 13% of their mean size"}}], "parts_of_the_first_static_energy_kJ_per_mol": {"parting_the_rigid_molecules_in_rev-vdW-DF2": 123.7, "their_relaxing_in_the_gas_in_rev-vdW-DF2": -3.5, "the_D4_term_of_r²SCAN-D4": 65.2, "the_D4_term_of_PBE0-D4": 108.0}, "in_rev-vdW-DF2": {"mean_bonds_Å": {"measured": {"Cr–C": 2.095}, "relaxed_crystal": {"Cr–C": 2.091}, "gas": {"Cr–C": 2.085}}, "crystal": {"density_g_per_cm3": 1.447, "short_contacts_between_molecules_Å": {"C···H": 2.71, "O···H": 2.46, "H···H": 2.28, "Cr···O": 4.05}, "space_group": "P2_1/c", "hall_symbol": "-P 2ybc", "cell_Å_and_degrees": [6.872, 17.54, 12.276, 90.0, 111.255, 90.0], "fractional_sites": "Cr 0.7507 0.8460 0.0381; Si 0.7645 0.6376 0.0027; O 0.0826 0.8204 0.2738; O 0.7285 0.0077 0.1101; O 0.4265 0.8119 0.1415; C 0.9529 0.8299 0.1809; C 0.7370 0.9440 0.0816; C 0.5543 0.8243 0.1007; C 0.7442 0.9764 0.8319; C 0.7873 0.5672 0.8926; C 0.0006 0.6302 0.1408; C 0.5160 0.6198 0.0300; C 0.9423 0.8561 0.9255; C 0.5616 0.8534 0.8471; C 0.9439 0.7796 0.9625; C 0.5657 0.7770 0.8845; C 0.7500 0.8946 0.8692; C 0.7569 0.7376 0.9431; H 0.7602 0.9798 0.7457; H 0.5956 0.0033 0.8246; H 0.8730 0.0097 0.8933; H 0.9358 0.5744 0.8785; H 0.6592 0.5746 0.8077; H 0.7810 0.5083 0.9226; H 0.9917 0.6698 0.2085; H 0.1438 0.6435 0.1235; H 0.0187 0.5719 0.1766; H 0.4994 0.6594 0.0958; H 0.5159 0.5612 0.0626; H 0.3774 0.6257 0.9491; H 0.0894 0.8867 0.9447; H 0.4125 0.8826 0.8071; H 0.0951 0.7536 0.0108; H 0.4169 0.7484 0.8694"}, "gas": {"Cr(C10H16Si)(CO)3": {"search": "The learned potential OrbMol-v2 relaxed 32 shaken starts, with any groups turned, and no other isomer tried. DFT relaxed the shape that it has in the crystal's start, and the potential's lowest. They ended within 0.3 kJ/mol. One ring was then turned halfway to its next atom and it was relaxed again, which gained under 0.3 kJ/mol, if anything.", "ligand_atoms_at_bonding_distance": "Cr has 9 C", "dipole_D": 5.94, "structure_Å": "Cr -0.041 -0.643 -0.639; Si 0.606 1.956 1.959; O 1.973 -2.324 0.820; O -0.049 -2.703 -2.822; O 2.251 0.709 -2.028; C 1.186 -1.671 0.248; C -0.038 -1.899 -1.970; C 1.355 0.179 -1.490; C -3.163 -1.534 -1.671; C -0.481 2.963 3.120; C 1.721 0.816 2.948; C 1.619 3.100 0.870; C -1.887 -1.142 0.489; C -1.799 0.567 -1.249; C -1.026 -0.354 1.293; C -0.941 1.341 -0.433; C -2.263 -0.700 -0.805; C -0.544 0.918 0.871; H -4.216 -1.268 -1.480; H -2.959 -1.366 -2.738; H -3.040 -2.605 -1.460; H -1.101 2.309 3.754; H -1.158 3.625 2.558; H 0.131 3.593 3.785; H 2.362 0.207 2.293; H 1.150 0.130 3.594; H 2.375 1.411 3.606; H 2.234 2.542 0.147; H 2.298 3.703 1.495; H 0.988 3.806 0.307; H -2.207 -2.125 0.837; H -2.051 0.910 -2.253; H -0.703 -0.760 2.254; H -0.549 2.277 -0.836"}}}, "run_times": ["r²SCAN single point on a molecule, to choose its spin, in VASP (34 atoms): 59 s on 16 vCPUs (AMD EPYC).", "rev-vdW-DF2 relaxation of a crystal and its cell in VASP (136 atoms): 2,585 s on 16 vCPUs (Intel Xeon).", "single points on a crystal, up to r²SCAN+rVV10, in VASP (136 atoms): 1,316 s on 16 vCPUs (AMD EPYC).", "single points on a crystal, up to PBE0, in VASP (136 atoms): 8,639 s on 32 vCPUs (AMD EPYC).", "rev-vdW-DF2 single point on a molecule in its crystal's shape, in VASP (34 atoms): 170 s on 16 vCPUs (AMD EPYC).", "a search of a molecule's shapes, with the learned potential OrbMol-v2 (34 atoms): 118 s on 8 vCPUs (AMD EPYC).", "rev-vdW-DF2 relaxation of a molecule in VASP, 3 runs (34 atoms): 1,272 to 2,370 s each on 16 vCPUs (AMD EPYC, Intel Xeon).", "single points on a molecule, up to r²SCAN+rVV10, in VASP (34 atoms): 475 s on 16 vCPUs (Intel Xeon).", "single points on a molecule, up to PBE0, in VASP (34 atoms): 309 s on 16 vCPUs (Intel Xeon)."]}